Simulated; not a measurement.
{"formula": "Ta6WMo", "space_group": "I4/mmm", "property": "relaxed structure and formation energy", "method": {"name": "r²SCAN", "program": "dft", "known_error": "On alloys and other crystals with few anions or none in our tests, it missed measured formation enthalpies by 0.05 eV per atom and volumes by 1.5% on average. Its competing phases and elements may have used any of our builds. Put on one zero, their energies agreed within 0.13 meV per atom in nine of ten, but about one magnetic run in fifty ended in another state."}, "notes": ["A learned potential took the relaxation's first steps, and DFT finished it. No distortion of lower symmetry was looked for, except any that an order of spins or orbitals brings, so the crystal may be unstable against one.", "The values with spin–orbit coupling rest on a further run, with no atom moved. All the others leave it out.", "The hull is built from a list of measured and predicted phases of these elements, in the same method. Most of those were relaxed by a learned potential and then loosely by DFT, which in a few left the potential's cell as it was.", "In our tests the cohesive energies of 22 transition metals missed by 0.4 eV per atom on average, and a compound carries its elements' errors in proportion.", "The states at the Fermi level are averaged over about 0.1 eV.", "A label such as Ta1 counts that element's sites, in the structure's order.", "The formation energy is relative to bcc Ta, bcc W and bcc Mo.", "Our list of phases has no other structure of this formula, so none was compared."], "structure": {"cell": {"a": 4.595, "c": 13.174}, "sites": [["Ta", "4e", 0, 0, 0.2488], ["Ta", "8g", 0, 0.5, 0.1199], ["W", "2a", 0, 0, 0], ["Mo", "2b", 0, 0, 0.5]], "relaxed_in": "r²SCAN", "before_relaxation": {"source": "a calculated one from the Alexandria database", "space_group": "I4/mmm", "cell": {"a": 4.605, "c": 13.289}, "sites": [["Ta", "4e", 0, 0, 0.249], ["Ta", "8g", 0, 0.5, 0.1201], ["W", "2a", 0, 0, 0], ["Mo", "2b", 0, 0, 0.5]]}}, "values": {"formation_energy_eV_per_atom": -0.075, "energy_above_hull_meV_per_atom": 19, "cohesive_energy_eV_per_atom": 7.74, "band_gap_eV": 0.0, "states_at_fermi_level_per_eV_per_atom": 1.06, "unenhanced_sommerfeld_coefficient_mJ_per_K2_per_mol_of_atoms": 2.5, "density_g_per_cm3": 16.3, "volume_Å3_per_atom": 17.39, "magnetic_order": "none", "formation_energy_with_spin_orbit_eV_per_atom": -0.076, "band_gap_with_spin_orbit_eV": 0.0, "states_at_fermi_level_with_spin_orbit_per_eV_per_atom": 1.07, "dimensions_of_bonding": 3, "is_polar": false, "nearest_neighbours_Å": {"Ta–Mo": 2.79, "Ta–W": 2.79, "Ta–Ta": 2.86}, "neighbours": {"Ta1": "12 Ta (4 at 2.86, 4 at 2.88 and 4 at 3.25 Å), 1 W at 3.28 Å and 1 Mo at 3.31 Å", "Ta2": "2 W at 2.79 Å, 2 Mo at 2.79 Å and 10 Ta at 2.86 to 3.43 Å", "W": "10 Ta (8 at 2.79 and 2 at 3.28 Å) and 4 Mo at 3.25 Å", "Mo": "10 Ta (8 at 2.79 and 2 at 3.31 Å) and 4 W at 3.25 Å"}, "lowest_mixture_of_other_formulas": [{"formula": "Ta3W", "space_group": "Immm", "share_of_atoms": 0.5, "formation_energy_eV_per_atom": -0.064, "structure_is_from": "Alexandria"}, {"formula": "Ta5Mo2", "space_group": "C2/m", "share_of_atoms": 0.438, "formation_energy_eV_per_atom": -0.141, "structure_is_from": "Alexandria"}, {"formula": "Ta", "space_group": "P-42_1m", "share_of_atoms": 0.062, "formation_energy_eV_per_atom": -0.01, "lies_below_the_elements_reference": true, "structure_is_from": "the Materials Project"}], "energy_above_that_mixture_meV_per_atom": 19}, "notes_on_the_results": {"notes": ["The relaxed crystal is itself among the listed phases, one from Alexandria.", "No lower state came from starting with parallel or opposed spins."]}, "run_times": {"relaxation_and_ground_state": ["The learned potential PET-MAD, first guess at the structure, which DFT may not use (8 atoms): 9 s on 4 vCPUs (AMD EPYC).", "r²SCAN single point, 14 runs (8 atoms): from 8 s (243 k-points, light settings) to 18 s (800 k-points) on 4 vCPUs (AMD EPYC), summing to 3.0 min.", "r²SCAN relaxation (8 atoms, 256 k-points, 5 steps): 14 s on 4 vCPUs (AMD EPYC).", "r²SCAN single point with band energies (8 atoms, 288 k-points, bands at 153 k-points): 17 s on 4 vCPUs (AMD EPYC).", "r²SCAN single point with density of states (8 atoms, 147 k-points, 1,176-point k-mesh for the density of states): 16 s on 4 vCPUs (AMD EPYC).", "r²SCAN+SOC single point with density of states (8 atoms, 147 k-points, 1,176-point k-mesh for the density of states): 14 s on 16 vCPUs (AMD EPYC).", "Together these used 20 vCPU-minutes."]}}